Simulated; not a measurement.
{"formula": "LaIrSn2", "space_group": "Immm", "property": "orbital make-up of the electronic states", "method": {"name": "r²SCAN, with Löwdin's projections of the states", "program": "our DFT code", "known_error": "In our tests on 61 crystals, our DFT code and VASP agreed within 0.05 eV on a centre and 1 point on a share nine times in ten, but another choice of orbitals often changes a share by 10 to 60% of itself, and typically moves a centre by 0.1 eV, or by 0.3 for an early metal's d and 0.7 for a metal's p."}, "notes": ["Our DFT code projects the states on free atoms' orbitals, made orthogonal by Löwdin's method, and our own script averages over energy, so counts and shares are approximate.", "A shell's centre is the mean energy of the middle 80% of its filled states, over all its element's atoms, and its marks are the means around their 10% and 90% points. Its count includes its share of the bonds, so a formally empty shell has one too.", "Energies are from the Fermi level, and states are counted down to −12 eV, or −17 for La 5d, Sn 5s and Sn 5p. A shell may have gaps between its marks, so its centre is a mean and needn't be a level. Weight in a distant band can pull a mark far out, and the centre too.", "Densities of states are of both spins, and are converged to about 5%, except beside narrow peaks and in dips. Those at the Fermi level are averaged over about 0.1 eV, so beside a steep edge they take in its tail.", "The rest of the states lies in shells that aren't named, such as most elements' outer s, or in no orbital, as between the atoms. Most metals' empty p shells aren't projected on, so their neighbours' counts and shares take in part of that weight.", "The d shell of La is wide enough to take in part of the neighbours' states, so its weight in the filled states and at the Fermi level can be too high.", "The f shell of La is empty in the free atom, so its count is mixed in from other states, and its weight in the filled states and at the Fermi level depends much on the projection.", "These states are calculated without spin–orbit coupling, which would split Ir 5d and Sn 5p."], "values": {"filled_shells": {"La 5d": {"electrons_per_atom": 2.2, "centre_eV": -2.37, "lower_mark_eV": -7.2, "upper_mark_eV": -0.4}, "La 4f": {"electrons_per_atom": 0.2, "centre_eV": -1.61, "lower_mark_eV": -4.6, "upper_mark_eV": -0.3}, "Ir 5d": {"electrons_per_atom": 8.2, "centre_eV": -2.5, "lower_mark_eV": -4.2, "upper_mark_eV": -1.1}, "Sn 5s": {"electrons_per_atom": 1.4, "centre_eV": -7.56, "lower_mark_eV": -9.4, "upper_mark_eV": -3.3}, "Sn 5p": {"electrons_per_atom": 2.6, "centre_eV": -2.84, "lower_mark_eV": -6.4, "upper_mark_eV": -0.6}}, "states_at_the_fermi_level_per_eV_per_atom": 0.38, "mean_states_per_eV_per_atom_in_ranges_from_the_fermi_level": {"−1.5 to 0 eV": 0.71, "−0.3 to 0 eV": 0.45, "0 to 0.3 eV": 0.34, "0 to 1.5 eV": 0.36}, "shares_at_the_fermi_level_percent": {"Sn 5p": 31, "La 5d": 30, "Ir 5d": 24, "La 4f": 4, "Sn 5s": 3, "the rest": 6}, "states_at_the_fermi_level_per_eV_per_atom_of_its_element": {"La 5d": 0.46, "La 4f": 0.066, "Ir 5d": 0.37, "Sn 5s": 0.027, "Sn 5p": 0.24}}, "structure": {"cell": {"a": 4.682, "b": 9.68, "c": 17.301}, "sites": [["La", "4g", 0, 0.235, 0], ["La", "4i", 0, 0, 0.209], ["Ir", "8l", 0, 0.2502, 0.3535], ["Sn", "4i", 0, 0, 0.4164], ["Sn", "4j", 0.5, 0, 0.081], ["Sn", "8l", 0, 0.339, 0.1984]], "relaxed_in": "r²SCAN", "starting_structure": "a calculated one from the Alexandria database"}, "ground_state": {"method": "r²SCAN", "program": "our DFT code", "energy_above_hull_meV_per_atom": 0, "magnetic_order": "none"}, "notes_on_the_results": {"notes": ["Within 1.5 eV of the Fermi level the density of states, per eV and atom and averaged over about 0.1 eV, is highest (0.90) at −1.40 eV. Within 1.5 eV of the Fermi level it is lowest (0.30) at +1.05 eV."]}, "run_times": {"this_property": ["Our DFT code, r²SCAN single point with density of states (16 atoms, 8×8×8 k-mesh, 15×15×15 k-mesh for the density of states): 6.0 min on 16 vCPUs (Intel Xeon)."]}}